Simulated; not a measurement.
{"formula": "CoPt6Cu", "space_group": "P4/mmm", "property": "Bader charges", "method": {"name": "r²SCAN, with Bader's analysis of the density", "program": "our DFT code", "known_error": "In our tests on over 100 crystals, our DFT code's and VASP's mean charges of an element differed by 0.01 e in the median, and by about 0.3 e at most, in perchlorates, where our DFT code's match a calculation with all the electrons."}, "notes": ["Sites are numbered by element in the order of the structure's list, and are given only where an element's atoms differ by 0.05 e or more.", "A Bader charge is not an oxidation state: in a salt it's usually smaller, and in an alloy it also counts how the atoms share the space.", "Our own script averages the atoms' charges, and gives any maximum of the density on a bond between two like atoms of a non-metal or metalloid to those atoms.", "Electrons between the atoms, as in an electride, count as an atom's unless the density has a maximum there.", "The values leave out spin–orbit coupling.", "The remaining notes are on the crystal's structure and ground state.", "r²SCAN can give a metal moments that are too large, or that the real one lacks, and can choose the wrong order."], "values": {"mean_charges_e": {"Co": 0.81, "Pt": -0.22, "Cu": 0.49}, "charges_of_unlike_sites_e": {"Pt1": -0.25, "Pt2": -0.18, "Pt3": -0.22}, "mean_basin_volumes_Å3": {"Co": 9.6, "Pt": 16.0, "Cu": 9.9}}, "structure": {"cell": {"a": 3.864, "c": 7.743}, "sites": [["Co", "1a", 0, 0, 0], ["Pt", "1c", 0.5, 0.5, 0], ["Pt", "1d", 0.5, 0.5, 0.5], ["Pt", "4i", 0, 0.5, 0.2494], ["Cu", "1b", 0, 0, 0.5]], "relaxed_in": "r²SCAN", "starting_structure": "a calculated one from the Alexandria database"}, "ground_state": {"method": "r²SCAN", "program": "our DFT code", "energy_above_hull_meV_per_atom": 0, "magnetic_order": "antiferromagnetic"}, "run_times": {"this_property": ["Our DFT code, r²SCAN single point with Bader charges (16 atoms, 400 k-points, spin-polarised): 45 s on 16 vCPUs (AMD EPYC)."]}}